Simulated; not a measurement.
{"conductor": "ScAl (CsCl type)", "space_group": "Pm-3m (221)", "shape": "a free-standing wire along [111]", "atoms_in_the_bare_cut's_repeat": "Al4Sc4", "nominal_diameter_nm_at_r²SCAN's_lattice": 0.58, "series": ["The wires of ScAl (CsCl type) along [111]"], "about": "The ballistic conductance counts the channels that are open along the current, with the atoms at rest. It's the most that this perfect periodic structure could pass, with ideal contacts, and isn't a resistivity: a real line conducts far less once it's longer than a mean free path, and roughness can scatter its surface's states most.", "method": "Plane-wave PAW DFT in VASP, in r²SCAN, PBEsol and RPBE, at 450 eV, with the datasets Al and Sc_sv, about 11 Å of vacuum and no dipole correction. The structure is r²SCAN's, and in PBEsol and RPBE it's scaled evenly to that method's own bulk volume, without being relaxed again. The self-consistent run, which gives the work function, has a Gaussian smearing of 0.06 eV, and k-points that span 60 Å or more. In its fixed potential we took the bands and their slopes at 51 k-points in r²SCAN, on a mesh that is 6 times as fine near the Fermi level. Our own script then continued each level linearly across its cell of that mesh, found the chemical potential at 300 K, and averaged the number of open channels over the electrons' energies. The bulk's values are calculated likewise, along the same direction. The nominal diameter and cross-section are those of a cylinder that holds the conductor's atoms at the bulk's mean volume for an atom. The excess energy is at 0 K, over as much of the bulk crystal as its atoms make. 1 fΩ m² is 10⁻¹⁵ Ω m², and one quantum is 77.5 µS.", "structure_found_by": "Of the round cuts of about this diameter through the crystal, we took the one that breaks the fewest bonds for its girth and keeps near the formula, by a count of bonds and not by DFT. It keeps r²SCAN's bulk lattice along its axis, in the shortest repeat. PBEsol relaxed all its atoms, both as cut and from a shaken start with no symmetry. The shaken one ended no lower, to within 5 meV, so r²SCAN then relaxed the other. Longer repeats and other packings weren't searched, so it needn't be the lowest form, and a real wire might reconstruct or break up. r²SCAN's relaxation has 0.1 eV of smearing, and k-points that span 80 Å or more. With those it also tried a start with parallel moments and one with mixed signs. The cell is 0.244 eV lower with moments, so it was relaxed again with them, and the other methods start from those. Each method's final run also started from larger moments, whose state is taken, with no further relaxation, if it's over 3 meV lower. r²SCAN was also searched again with its final run's settings, from parallel and mixed moments, and the lowest settled state is taken if it's over 3 meV lower, in that method alone and with no further relaxation. Another magnetic order may be lower still.", "tests": "Our sums gave free electrons' exact conductance within 1% in one, two and three dimensions, but they can miscount at a node or a small gap, usually upwards, unless the mesh there is very fine. Several metals' bulk conductances are within about 1% of those that a second code, our DFT code, gave by another method, and CoSi's and CuAl2's within 3%. A finer mesh moved most tested bulks' by at most about 1%. In six wires, of Cu, Ru, Mo, NiAl, CoSi and NbAs, a cutoff of 600 eV, 5 Å more vacuum or denser k-points in the self-consistent run moved r²SCAN's conductance by at most 1.3%, its excess energy by 0.2% and its work function by 0.09 eV (2%). Two other settings matter more. ", "lab_check": "The conductance hasn't been checked against measurements. The work functions missed our check, on 24 clean faces of ten elements, in films of 1.5 nm or more, against Derry, Kern and Worth's recommended values (as arXiv:1902.07811 quotes them). On average r²SCAN's were 0.28 eV (5.9%) off, PBEsol's 0.20 eV (4.2%) and RPBE's 0.41 eV (8.7%), mostly too low, where our mark was 5%. Their changes between faces were 38 to 43% off, against a mark of 35%, though about 89% had the right sign.", "doubts": ["Some of these results are doubtful; see the notes after them."], "results": {"r²SCAN": {"ballistic_conductance_along": {"[111]": {"in_quanta_of_2e2_over_h": 1.13, "per_area_of_the_cross_section_per_fOhm_m2": 0.333, "the_bulk's_per_fOhm_m2": 0.38, "over_the_bulk's": 0.874, "quanta_with_the_chemical_potential_shifted_by_eV": {"-0.2": 1.67, "-0.1": 1.04, "+0.1": 1.57, "+0.2": 2.52}, "percent_in_the_up_spin": 56, "conductivity_over_the_bulk's_if_all_states_had_one_lifetime": 0.793}}, "density_of_states_at_the_chemical_potential_per_eV_and_atom_of_the_conductor": 0.417, "the_bulk's_density_of_states": 0.358, "work_function_eV": 3.04, "excess_energy_eV_per_atom": 1.209, "excess_energy_per_nominal_surface_J_m2": 1.46, "moments_in_the_atoms'_spheres_muB": {"least": -0.01, "most": 0.61, "sum": 1.88}}, "PBEsol": {"lengths_scaled_by": 0.992, "ballistic_conductance_along": {"[111]": {"in_quanta_of_2e2_over_h": 1.85, "per_area_of_the_cross_section_per_fOhm_m2": 0.553, "the_bulk's_per_fOhm_m2": 0.375, "over_the_bulk's": 1.47, "quanta_with_the_chemical_potential_shifted_by_eV": {"-0.2": 1.33, "-0.1": 2.01, "+0.1": 2.45, "+0.2": 2.69}, "percent_in_the_up_spin": 44, "conductivity_over_the_bulk's_if_all_states_had_one_lifetime": 0.993}}, "density_of_states_at_the_chemical_potential_per_eV_and_atom_of_the_conductor": 1.09, "the_bulk's_density_of_states": 0.38, "work_function_eV": 3.13, "excess_energy_eV_per_atom": 1.292, "excess_energy_per_nominal_surface_J_m2": 1.58, "moments_in_the_atoms'_spheres_muB": {"least": 0.0, "most": 0.5, "sum": 1.6}}, "RPBE": {"lengths_scaled_by": 1.011, "ballistic_conductance_along": {"[111]": {"in_quanta_of_2e2_over_h": 1.4, "per_area_of_the_cross_section_per_fOhm_m2": 0.403, "the_bulk's_per_fOhm_m2": 0.382, "over_the_bulk's": 1.05, "quanta_with_the_chemical_potential_shifted_by_eV": {"-0.2": 2.03, "-0.1": 1.62, "+0.1": 2.36, "+0.2": 2.9}, "percent_in_the_up_spin": 53, "conductivity_over_the_bulk's_if_all_states_had_one_lifetime": 0.761}}, "density_of_states_at_the_chemical_potential_per_eV_and_atom_of_the_conductor": 0.737, "the_bulk's_density_of_states": 0.407, "work_function_eV": 2.98, "excess_energy_eV_per_atom": 1.067, "excess_energy_per_nominal_surface_J_m2": 1.26, "moments_in_the_atoms'_spheres_muB": {"least": 0.0, "most": 0.56, "sum": 1.78}}}, "agreement_on_the_conductance_per_area": {"[111]": {"range_across_methods_as_percent_of_their_mean": 51, "it_is": "above the bulk's in some methods, and below it in others"}}, "inside_the_wire": {"about": "In r²SCAN. The shares of the conductance along [111] weigh each state by its projections on the atoms' spheres, which favour d orbitals.", "a_bond_joins_atoms_of_the_ideal_cut_within_A": 3.51, "percent_of_the_bulk's_bonds_lost": 50, "mean_change_in_a_bond's_length_percent": -2.1, "widest_distance_across_between_nuclei_A": 4.0, "percent_of_atoms_that_lost_a_bond": 100, "percent_of_the_conductance_on_those": 100}, "structure_in_r²SCAN": {"repeat_A": [[5.843, 0.0, 0.0]], "currents'_directions": {"[111]": [1.0, 0.0, 0.0]}, "atoms_A": [["Sc", 2.385, 4.836, 5.307], ["Al", -0.472, 4.672, 5.592], ["Sc", 5.406, 3.064, 8.376], ["Al", 2.419, 3.228, 8.092], ["Sc", 0.974, 2.206, 5.835], ["Al", 3.895, 2.517, 6.014], ["Sc", 0.974, 5.694, 7.849], ["Al", 3.895, 5.383, 7.669]], "their_moments_muB": [0.35, -0.01, 0.35, -0.01, 0.62, 0.0, 0.62, 0.0]}, "notes_on_the_results": {"doubts": ["An atom moved by 0.7 Å from the ideal cut, so this has partly rebuilt itself, and may no longer have the named faces or the crystal's packing.", "It has moments in r²SCAN, unlike the bulk in these runs. r²SCAN tends to overestimate a metal's moments, so they may be too large or spurious.", "In RPBE the conductance changes by over half within 0.1 eV of the chemical potential, so a small error in the levels would move it much."]}, "run_times": ["r²SCAN relaxation of a bulk crystal, in VASP, 2 runs (2 atoms): 13 to 19 s each on 16 vCPUs (AMD EPYC, Intel Xeon).", "r²SCAN bands of a bulk crystal, in VASP (2 atoms): 175 s on 16 vCPUs (Intel Xeon).", "PBEsol relaxation of a bulk crystal, in VASP, 2 runs (2 atoms): 6 to 12 s each on 16 vCPUs (AMD EPYC, Intel Xeon).", "PBEsol bands of a bulk crystal, in VASP (2 atoms): 83 s on 16 vCPUs (AMD EPYC).", "RPBE relaxation of a bulk crystal, in VASP, 2 runs (2 atoms): 6 to 14 s each on 16 vCPUs (AMD EPYC, Intel Xeon).", "RPBE bands of a bulk crystal, in VASP (2 atoms): 83 s on 16 vCPUs (Intel Xeon).", "PBEsol relaxation of a wire, in VASP, 2 runs (8 atoms): 182 to 186 s each on 16 vCPUs (Intel Xeon).", "r²SCAN relaxation of a wire, in VASP, 2 runs (8 atoms): 299 to 388 s each on 16 vCPUs (AMD EPYC).", "r²SCAN single point of a wire, in VASP, 5 runs (8 atoms): 153 to 770 s each on 16 vCPUs (AMD EPYC, Intel Xeon).", "r²SCAN relaxation of a wire, in VASP, which ended unfinished (8 atoms): 599 s on 16 vCPUs (AMD EPYC).", "r²SCAN bands of a wire, in VASP (8 atoms): 1,697 s on 16 vCPUs (Intel Xeon).", "r²SCAN single point of a bulk crystal, in VASP (2 atoms): 36 s on 16 vCPUs (Intel Xeon).", "PBEsol bands of a wire, in VASP (8 atoms): 377 s on 16 vCPUs (AMD EPYC).", "PBEsol single point of a wire, in VASP (8 atoms): 56 s on 16 vCPUs (AMD EPYC).", "PBEsol single point of a bulk crystal, in VASP (2 atoms): 17 s on 16 vCPUs (Intel Xeon).", "RPBE bands of a wire, in VASP (8 atoms): 714 s on 16 vCPUs (AMD EPYC).", "RPBE single point of a wire, in VASP (8 atoms): 91 s on 16 vCPUs (AMD EPYC).", "RPBE single point of a bulk crystal, in VASP (2 atoms): 34 s on 16 vCPUs (AMD EPYC)."]}